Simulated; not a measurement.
{"formula": "AcFeSbO6", "space_group": "P-31c", "property": "Mössbauer parameters", "of": {"nucleus": "121Sb"}, "method": {"name": "r²SCAN", "program": "dft", "known_error": "In our tests its isomer shifts missed 16 measured ones by 0.5 mm/s on average, and its quadrupole couplings missed 83 measured ones of various elements, three of them Sb's, by 10% in the median."}, "notes": ["The parameters are for atoms at rest. Velocities are for the γ ray of 37.13 keV. They are calculated without the U, on the structure and in the magnetic order that r²SCAN+U gave. The coupling is eQVzz, for the ground level's tabulated quadrupole moment Q of −543 mb (Stone, IAEA, INDC(NDS)-0833, 2021).", "The hyperfine field rests on the calculated magnetic order, leaves out its orbital and dipolar parts, and isn't given as a value. At Sb in Pd₂MnSb it was 15% too large (Phys. Rev. C 13, OSTI 7362589).", "The isomer shift is against InSb, from the density at the nucleus by a straight line that is fitted to the measured shifts of 16 sites. In our tests that line put InSb itself at +0.47 mm/s, and not at zero. How well it ranks similar crystals hasn't been tested.", "Spin–orbit coupling is left out, which can move the gradients at and beside Sb. In our tests it moved some heavy elements' by next to nothing, and Bi's in Bi₂Se₃ by over half.", "The gradients are those of the magnetic state, whose order, uneven filling of the orbitals or slight distortion can give a site a gradient or an asymmetry that the structure's symmetry forbids.", "The remaining notes are on the crystal's structure and ground state.", "In our tests on oxides, the gap in r²SCAN with a U missed measured ones by 0.5 eV on average, and was about as often too wide as too narrow.", "r²SCAN+U can choose the wrong magnetic order, or give one to a crystal that really has none."], "caution": "The crystal's structure or ground state is in some doubt; see the notes after the results.", "values": {"sites": {"Sb": {"isomer_shift_mm_per_s": 7.86, "quadrupole_coupling_mm_per_s": -2.96, "Vzz_1e21_V_per_m2": 6.76, "asymmetry": 0.59, "Vzz_axis": "at 86° to its shortest bond (to O)", "contact_hyperfine_field_T": null}}}, "structure": {"cell": {"a": 5.207, "c": 10.797}, "sites": [["Fe", "2c", "1/3", "2/3", 0.25], ["Ac", "2b", 0, 0, 0], ["Sb", "2d", "2/3", "1/3", 0.25], ["O", "12i", 0.0044, 0.3826, 0.1474]], "relaxed_in": "r²SCAN+U (U = 2.5 eV on Fe)", "starting_structure": "a calculated one from the Alexandria database"}, "ground_state": {"method": "r²SCAN+U", "program": "dft", "energy_above_hull_meV_per_atom": 37, "magnetic_order": "ferromagnetic"}, "notes_on_the_results": {"notes": ["At Sb the calculation gives a contact hyperfine field of +4.4 T, counted as positive along the crystal's net spin moment.", "By Löwdin's projections, Sb's valence shell holds 0.98 s and 1.77 p electrons, of which the p orbital along the axis of Vzz holds 0.58 electrons, and the two across it 0.59 each on average. These counts move charge from anions to cations, so they compare only between sites with like neighbours, and to about 0.03 electron. In our tests an imbalance of under 0.2 electron followed the gradient poorly. In a few test crystals an s electron was worth about −19 mm/s of shift, and a p electron +1.", "The remaining notes are on the crystal's structure and ground state.", "A distortion to a lower symmetry strains the crystal by up to 2.7% and shifts atoms by up to 0.10 Å, which is averaged out in the structure that is given.", "The electrons with a U may settle in several states, and this is the lowest that a search found in this cell."]}, "run_times": {"this_property": ["r²SCAN single point (18 atoms, 42 k-points, spin-polarised): 27 s on 4 vCPUs (AMD EPYC).", "r²SCAN single point, 2 runs (18 atoms, 147 k-points, spin-polarised): 19 to 21 s each on 16 vCPUs (AMD EPYC).", "r²SCAN single point with electric field gradients (18 atoms, 147 k-points, spin-polarised): 22 s on 16 vCPUs (AMD EPYC).", "Together these used 18 vCPU-minutes."]}}